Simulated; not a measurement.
{"formula": "Rb2Na4Co2O5", "space_group": "P4_2/mnm", "property": "electric field gradients and quadrupole couplings", "method": {"name": "r²SCAN+U (U = 2.3 eV on Co)", "program": "dft", "known_error": "In our tests on 74 crystals, none a known magnet or with a U, 83 quadrupole couplings lay typically 10% from the measured ones, but small ones can be far off, and in four salts with nearly degenerate d orbitals Fe's Mössbauer splittings were mostly 1.6 to 3 times too large."}, "notes": ["The gradients are for atoms at rest. Vzz is the tensor's principal value of largest size. A coupling is the size of eQVzz/h, for the isotope's tabulated quadrupole moment Q (Stone, IAEA, INDC(NDS)-0833, 2021). A site's number counts its element's sites in the structure's order.", "The gradients are those of the magnetic state, whose order, uneven filling of the orbitals or slight distortion can give a site a gradient or an asymmetry that the structure's symmetry forbids. Where it makes a site's atoms differ, the largest is given. An NQR line leaves out the hyperfine field of that order, which would split it.", "The remaining notes are on the crystal's structure and ground state.", "In our tests on oxides, the gap in r²SCAN with a U missed measured ones by 0.5 eV on average, and was about as often too wide as too narrow.", "r²SCAN+U can choose the wrong magnetic order, or give one to a crystal that really has none."], "caution": "Some of these results are doubtful; see the notes after them.", "structure": {"cell": {"a": 6.44, "c": 10.134}, "sites": [["Rb", "4f", 0.304, 0.304, 0], ["Na", "4d", 0, 0.5, 0.25], ["Na", "4e", 0, 0, 0.2234], ["Co", "4g", 0.2098, 0.7902, 0], ["O", "2a", 0, 0, 0], ["O", "8j", 0.2213, 0.2213, 0.3322]], "relaxed_in": "r²SCAN+U (U = 2.3 eV on Co)", "starting_structure": "a measured one from the Crystallography Open Database"}, "values": {"sites": {"Rb": {"Vzz_1e21_V_per_m2": -4.88, "asymmetry": 0.53, "isotope": "87Rb", "quadrupole_coupling_size_MHz": 15.7, "highest_NQR_line_MHz": 8.23}, "Na1": {"Vzz_1e21_V_per_m2": 1.8, "asymmetry": 0.0, "Vzz_axis": "along c", "isotope": "23Na", "quadrupole_coupling_size_MHz": 4.53, "highest_NQR_line_MHz": 2.26}, "Na2": {"Vzz_1e21_V_per_m2": 1.1, "asymmetry": 0.14, "Vzz_axis": "at right angles to c", "isotope": "23Na", "quadrupole_coupling_size_MHz": 2.77, "highest_NQR_line_MHz": 1.39}, "Co": {"Vzz_1e21_V_per_m2": 4.12, "asymmetry": 0.67, "isotope": "59Co", "quadrupole_coupling_size_MHz": 41.8, "highest_NQR_line_MHz": 8.52}, "O1": {"Vzz_1e21_V_per_m2": 6.64, "asymmetry": 0.51, "isotope": "17O", "quadrupole_coupling_size_MHz": 4.11, "highest_NQR_line_MHz": 1.18}, "O2": {"Vzz_1e21_V_per_m2": 2.34, "asymmetry": 0.88, "isotope": "17O", "quadrupole_coupling_size_MHz": 1.45, "highest_NQR_line_MHz": 0.391}}}, "ground_state": {"method": "r²SCAN+U", "program": "dft", "energy_above_hull_meV_per_atom": 0, "magnetic_order": "antiferromagnetic"}, "notes_on_the_results": {"notes": ["Where the asymmetry is near 1, Vzz's sign and axis say little.", "The remaining notes are on the crystal's structure and ground state.", "The electrons with a U may settle in several states, and this is the lowest that a search found in this cell."]}, "run_times": {"this_property": ["r²SCAN+U single point with electric field gradients (26 atoms, 96 k-points, spin-polarised): 54 s on 16 vCPUs (AMD EPYC)."]}}